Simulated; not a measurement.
{"formula": "GdFe2", "space_group": "Fd-3m", "property": "relaxed structure and ground state", "method": {"name": "PBE+D3", "program": "dft", "in_general": "The crystal is relaxed with density functional theory in a plane-wave PAW code, using PBE+D3, with spin. That is PBE, a GGA functional, with the D3(BJ) correction for dispersion forces. DFT starts from a learned potential's guess (PET-MAD or PET-OMat) where that lies near the starting structure, and from the starting structure too where the guess goes far. A few collinear magnetic orders are tried wherever a moment survives, and the relaxation keeps the starting symmetry unless such an order lowers it. All this is at 0 K, for perfectly ordered crystals, without zero-point energy, spin–orbit coupling or a Hubbard U."}, "values": {"volume_Å3_per_atom": 15.34, "density_g_per_cm3": 9.7, "formation_energy_eV_per_atom": -0.113, "band_gap_eV": 0.0, "magnetic_order": "ferrimagnetic", "net_spin_moment_μB_per_formula_unit": 4.01, "largest_atomic_spin_moment_μB": 7.24}, "structure": {"origin_choice": 2, "cell": {"a": 7.167}, "sites": [["Gd", "8a", 0.125, 0.125, 0.125], ["Fe", "16d", 0.5, 0.5, 0.5]], "relaxed_in": "PBE+D3", "starting_structure": "a calculated one from the Materials Project", "before_relaxation": {"space_group": "Fd-3m", "origin_choice": 2, "cell": {"a": 7.38}, "sites": [["Gd", "8a", 0.125, 0.125, 0.125], ["Fe", "16d", 0.5, 0.5, 0.5]]}}, "notes_on_the_results": {"notes": ["Relaxed GdFe₂: space group Fd-3m, 6 atoms in the primitive cell, 15.34 Å³ per atom, 9.70 g/cm³", "Neighbours: Gd has 12 Fe at 2.97 Å and 4 Gd at 3.10 Å. Fe has 6 Fe at 2.53 Å and 6 Gd at 2.97 Å [icosahedron].", "Formation energy: −0.113 eV per atom, from hcp Gd (space group P6_3/mmc, antiferromagnetic in PBE+D3, unlike the real metal) and ferromagnetic bcc Fe (space group Im-3m).", "Magnetism: ferrimagnetic, with a net moment of 4.01 μB per formula unit (μ₀M = 1.015 T). Spins are parallel out to 2.53 Å, and opposed in all of the Fe–Gd pairs at 2.97 Å and in none of the Gd–Gd pairs at 3.10 Å. The moments within atomic spheres, whose radii are about 0.4 of each atom's shortest bond and so grow with it, are Gd 7.24, Fe −1.86 μB.", "This is the lowest state found from 18 collinear starts. On the structure relaxed from parallel spins, rougher runs with fewer k-points give the states these energies in meV per Gd or Fe atom, by the share of pairs that are opposed: this order (none of Fe–Fe at 2.53 Å, none of Gd–Gd at 3.10 Å and all of Fe–Gd at 2.97 Å), −92; none of Fe–Fe at 2.53 Å, all of Gd–Gd at 3.10 Å and half of Fe–Gd at 2.97 Å, −43; parallel, 0. With the full k-points, and relaxed only where that promised a gain, this state lies 91 meV per Gd or Fe atom below parallel spins. Relaxing this order promised next to no gain, so its structure is the one to which the parallel start relaxed. The list leaves out further states, from +11.8 up.", "Band gap (PBE+D3): none, so it is a metal. The density of states at the Fermi level, averaged over about 0.1 eV, is 1.04 per eV per atom. Its spin polarisation is 1%, in favour of the minority spin."]}, "run_times": {"this_calculation": ["PBE+D3 single point, 19 runs (spin-polarised): from 3 s (6 atoms, 5×5×5 k-mesh) to 45 s (12 atoms, 216 k-points, light settings) on 4 vCPUs (AMD EPYC), summing to 3.4 min.", "PBE+D3 single point, 2 runs (12 atoms, spin-polarised): 16 s (216 k-points, light settings) and 22 s (490 k-points) on 16 vCPUs (AMD EPYC).", "PBE+D3 relaxation, 2 runs (6 atoms, 432 k-points, spin-polarised): 5 s (2 steps) and 17 s (6 steps) on 4 vCPUs (AMD EPYC).", "PBE+D3 relaxation (12 atoms, 216 k-points, spin-polarised, 7 steps): 32 s on 16 vCPUs (AMD EPYC).", "PBE+D3 single point, 5 runs (spin-polarised, light settings): from 12 s (6 atoms, 7×7×7 k-mesh) to 3.5 min (12 atoms, 216 k-points) on 4 vCPUs (AMD EPYC), summing to 7.2 min.", "PBE+D3 single point, 2 runs (spin-polarised, light settings): 18 s (6 atoms, 7×7×7 k-mesh) and 85 s (12 atoms, 216 k-points) on 16 vCPUs (AMD EPYC).", "PBE+D3 single point with band energies (6 atoms, 1,024 k-points, bands at 96 k-points, spin-polarised): 10 s on 4 vCPUs (AMD EPYC).", "s-dftd3, D3 dispersion energies at several volumes (6 atoms): 1 s on 4 vCPUs (AMD EPYC).", "Together these used 91 vCPU-minutes."]}}